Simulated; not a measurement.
{"formula": "YAl7N8", "space_group": "Cm", "property": "a calculation that gave no result", "of": {"calculation": "a search for hops in a learned potential", "settings": {"ion": "N", "by": "interstitial"}}, "method": {"name": "a search for hops in a learned potential, for the crystal as relaxed in r²SCAN", "program": "UPET 0.3.1, and the DFT code"}, "notes": ["The remaining notes are on the crystal's structure and ground state.", "The gap in r²SCAN is typically 20 to 30% too narrow, by our tests."], "caution": "Some of these results are doubtful; see the notes after them.", "structure": {"cell": {"a": 10.182, "b": 6.377, "c": 7.505, "beta": 132.21}, "sites": [["Y", "2a", 0, 0, 0], ["Al", "2a", 0.0957, 0, 0.6747], ["Al", "2a", 0.5066, 0, 0.017], ["Al", "2a", 0.5782, 0, 0.6701], ["Al", "4b", 0.2526, 0.2555, 0.5069], ["Al", "4b", 0.3453, 0.2474, 0.1841], ["N", "2a", 0.219, 0, 0.0078], ["N", "2a", 0.285, 0, 0.6752], ["N", "2a", 0.7011, 0, 0.0124], ["N", "2a", 0.7467, 0, 0.6391], ["N", "4b", 0.0348, 0.2706, 0.1953], ["N", "4b", 0.4445, 0.2547, 0.5126]], "relaxed_in": "r²SCAN", "starting_structure": "an ordered model of a disordered alloy, made by putting other elements into a structure from the Materials Project or the Crystallography Open Database and relaxing it with the learned potential PET-OMat"}, "ground_state": {"method": "r²SCAN", "program": "dft", "energy_above_hull_meV_per_atom": 152, "magnetic_order": "none"}, "notes_on_the_results": {"notes": ["No barrier is given for interstitial N, since the search in the learned potential failed to reach the saddle of a hop that may decide the barrier, and a second search, in PET-OMat, gave no sound path either. So DFT had no sound path to calculate. The search ran in the learned potential PET-MAD, in a supercell of 64 atoms that repeats every 9.8 Å, with the crystal's lattice held. The interstitial and its saddles were then relaxed again in a cell of 320 atoms (15.1 Å), whose energies are given. The potential has no notion of charge. The interstitial can rest in several forms. Form A is at (0.29, 0.50, 0.09), with 2 Al at 1.88 Å and 1 N at 1.37 Å. Form B, which is as low, is at (0.61, 0.00, 0.93), with 2 Al at 1.88 to 1.91 Å and 1 N at 1.38 Å. Form C, which is 0.19 eV higher, is at (0.64, 0.10, 0.04), with 2 Al at 1.90 to 1.93 Å and 1 N at 1.40 Å. Form D, which is 0.30 eV higher, is at (0.40, 0.06, 0.76), with 3 Al at 1.81 to 2.08 Å and 1 N at 1.47 Å. Form E, which is 0.62 eV higher, is at (0.27, 0.00, 0.14), with 2 Al at 1.81 to 1.91 Å and 1 N at 1.34 Å. Form F, which is 0.64 eV higher, is a pair of N atoms 1.49 Å apart that share one N6 site. Form G, which is 0.73 eV higher, is at (0.10, 0.30, 0.17), with 2 Al at 1.80 to 1.99 Å and 1 N at 1.36 Å. Form H, which is 0.72 eV higher, is at (0.70, 0.39, 0.97), with 2 Al at 1.82 to 1.93 Å and 1 N at 1.34 Å. Energies are counted from the interstitial's lowest form. The interstitial's lowest hops are one from form A to form C, of 0.99 Å, with its saddle at 0.40 eV; one from form E to form H, of 0.76 Å, at 1.01 eV; one from form E to form G, in which 2 atoms move together, by 3.40 and 0.76 Å, at 1.97 eV (2.46 in the smaller cell); one from form E to form G, in which 2 atoms move together, by 2.76 and 0.80 Å, at 2.08 eV; one from form D to form H, in which 2 atoms move together, by 2.78 and 2.73 Å, at 2.10 eV. Of 80 candidate hops, 34 were followed to a saddle. As the potential relaxes them, without DFT, the hops that it followed to a saddle cross the crystal along b at 2.39 eV, which is at best an upper limit. That figure doesn't count as a value. As the potential relaxes it, a form of the interstitial has equivalent places 0.7 Å apart, which the search counts as one. No saddle was sought for the step between them, so if the path needs that step, the barrier may be higher. Halfway along, and roughly relaxed by the potential in the smaller cell, 3 hops whose saddles weren't reached lie at 0.64 eV, 0.75 eV and 1.74 eV. The search broke down there, so that is no result. Their bands had their highest images at 12.53 eV, 15.68 eV and 20.67 eV when given up, which is no result either. The search was then repeated with PET-OMat as the potential. As the potential relaxes them, without DFT, the hops that it followed to a saddle cross the crystal along b at 2.27 eV, which is at best an upper limit. That figure doesn't count as a value. Halfway along, and roughly relaxed by the potential in the smaller cell, one hop whose saddle wasn't reached lies at 0.98 eV. The search broke down there, so that is no result. Its band had its highest image at 83.68 eV when given up, which is no result either. Every barrier, place, length and energy here, but the perfect crystal's, comes from structures that the learned potential relaxed and DFT didn't. Fixed settings of the search for hops, unless a run says otherwise: BFGS relaxes the defect's forms to 0.015 eV/Å or for 150 steps, whichever comes first. A band starts with 5 to 9 images between its ends, and has springs of 1 eV/Å² and the improved tangent. FIRE moves it to 0.3 eV/Å or for 25 steps, and then, with its top image climbing and looser limits for the others, to 0.04 eV/Å or for 80 steps. A band that passes a resting place is split there. A top image that hasn't settled is then moved on its own, by BFGS. A hop is given up if its ends relax to other places, if over 0.12 eV/Å is left on its top image, or if an atom jumps over 2.2 Å between images. In a larger cell BFGS relaxes each form and saddle to 0.01 eV/Å or for 110 steps, with a saddle kept from moving along its band. Any band still running 120 minutes into the search is stopped, and so is any relaxation at 180 minutes. Within one search, any second potential only recalculates the energies, with no atom moved, and its figures aren't given here.", "In hindsight, the atoms don't move in step in the hop whose moves are 2.78 and 2.73 Å, though they're said to move together. At the top of its path, at least one of them has under a third of the fastest one's pace, for the length of its move."]}, "run_times": {"this_calculation": ["The learned potential PET-MAD, relaxations and nudged elastic bands for an interstitial's hops (65 atoms, at least 34 paths, minima and saddles relaxed again with 321 atoms): 2.1 h on 16 vCPUs (Intel Xeon).", "The learned potential PET-OMat, relaxations and nudged elastic bands for an interstitial's hops (65 atoms, at least 30 paths, minima and saddles relaxed again with 321 atoms): 2.1 h on 16 vCPUs (Intel Xeon).", "Together these used 66 vCPU-hours."]}}